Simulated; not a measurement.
{"formula": "Y5Cu2Ga", "space_group": "I4/mcm", "property": "Bader charges", "method": {"name": "r²SCAN, with Bader's analysis of an all-electron density by linearised augmented plane waves (LAPW), on the structure that was relaxed by PAW", "program": "The DFT code, after a first analysis in the DFT code", "known_error": "LAPW is used since a first analysis by PAW showed a very flat density between the atoms. There a small change of the density can create, remove or multiply the electrons outside the atoms, and the DFT code warns that even a small error or strain can change an atom's charge by over 1 e. We give no figure for LAPW's own error, and these values are for one functional, one volume and one k-mesh, and for its default basis. A larger basis can still change or remove a faint maximum."}, "notes": ["A Bader charge is not an oxidation state: in a salt it's usually smaller, and in an alloy it also counts how the atoms share the space.", "Our own script averages the atoms' charges, and gives any maximum of the density on a bond between two like atoms of a non-metal or metalloid to those atoms.", "Electrons between the atoms, as in an electride, count as an atom's unless the density has a maximum there."], "caution": "The crystal's structure or ground state is in some doubt; see the notes after the results.", "structure": {"cell": {"a": 7.735, "c": 13.08}, "sites": [["Y", "4c", 0, 0, 0], ["Y", "16l", 0.1614, 0.6614, 0.1444], ["Cu", "8h", 0.3758, 0.8758, 0], ["Ga", "4a", 0, 0, 0.25]], "relaxed_in": "r²SCAN", "starting_structure": "a calculated one from the Alexandria database"}, "values": {"mean_charges_e": {"Y": 1.31, "Cu": -1.95, "Ga": -2.47}, "mean_basin_volumes_Å3": {"Y": 19.6, "Cu": 28.5, "Ga": 38.9}, "electrons_outside_the_atoms_per_formula_unit": 0.15}, "ground_state": {"method": "r²SCAN", "program": "dft", "energy_above_hull_meV_per_atom": 40, "magnetic_order": "ferromagnetic", "kind_of_order_is_decided_in_this_method": false}, "notes_on_the_results": {"notes": ["The density has maxima away from the nuclei, whose 0.15 electrons per formula unit belong to no atom.", "Those maxima are faint: on the way to a nearby nucleus the density falls by at most 0.83%. The charges of a formula unit's atoms add up to the electrons outside the atoms, and so depend on them too.", "No other run in this record confirms LAPW's figures.", "The LAPW run was spin-polarised, and its cell of 16 atoms ended with an absolute magnetisation of 1.99 μB, for the first analysis's 1.96. Its warning lost_moment compares with the moments that it began with.", "The remaining notes are on the crystal's structure and ground state.", "The magnetic order is undecided, since the lowest states are too close to rank with confidence. DFT often gives a metal weak moments that the real one lacks, so this one's may not be real."]}, "run_times": {"this_property": ["r²SCAN single point with Bader charges (16 atoms, 245 k-points, spin-polarised): 54 s on 16 vCPUs (AMD EPYC).", "r²SCAN all-electron LAPW single point with Bader charges (16 atoms, 245 k-points, spin-polarised): 16 min on 4 vCPUs (Intel Xeon).", "Together these used 77 vCPU-minutes."]}}